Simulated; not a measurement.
{"formula": "K2PdVSe4", "space_group": "Fddd", "property": "electric field gradients and quadrupole couplings", "method": {"name": "r²SCAN+rVV10", "program": "dft", "known_error": "In our tests on 74 crystals, 83 quadrupole couplings of various elements lay typically 10% from the measured ones, and within 25% four times in five, though small ones can be far off."}, "notes": ["The gradients are for atoms at rest. Vzz is the tensor's principal value of largest size. A coupling is the size of eQVzz/h, for the isotope's tabulated quadrupole moment Q (Stone, IAEA, INDC(NDS)-0833, 2021)."], "caution": "Some of these results are doubtful; see the notes after them.", "values": {"sites": {"K": {"Vzz_1e21_V_per_m2": 1.25, "asymmetry": 0.73, "isotope": "39K", "quadrupole_coupling_size_MHz": 1.82, "highest_NQR_line_MHz": 0.988}, "Pd": {"Vzz_1e21_V_per_m2": null}, "V": {"Vzz_1e21_V_per_m2": -2.52, "asymmetry": 0.35, "Vzz_axis": "along a", "isotope": "51V", "quadrupole_coupling_size_MHz": 3.17, "highest_NQR_line_MHz": 0.67}, "Se": {"Vzz_1e21_V_per_m2": 15.5, "asymmetry": 0.22}}}, "structure": {"origin_choice": 2, "cell": {"a": 5.733, "b": 13.251, "c": 22.53}, "sites": [["K", "16g", 0.125, 0.125, 0.3037], ["Pd", "8a", 0.125, 0.125, 0.125], ["V", "8b", 0.125, 0.125, 0.625], ["Se", "32h", 0.1016, 0.2696, 0.8169]], "relaxed_in": "r²SCAN+rVV10", "starting_structure": "a calculated one from the Alexandria database"}, "ground_state": {"method": "r²SCAN+rVV10", "program": "dft", "energy_above_hull_meV_per_atom": 62, "magnetic_order": "none"}, "notes_on_the_results": {"notes": ["In 10²¹ V/m², Vzz comes out as +4.44 (asymmetry 0.12) at Pd. That isn't given as a value, since it's what is left of large parts that cancel, on which our codes have disagreed.", "By Löwdin's projections, V's d orbitals hold 3.85 electrons, and dxy + dx²−y² − (dxz + dyz)/2 − dz² is −0.09, with z along the axis of Vzz. These counts move charge from anions to cations, so they compare only between sites with like neighbours, and to about 0.03 electron. A positive imbalance makes Vzz more positive, but uneven p orbitals, which aren't counted, often outweigh it.", "At K and Se, a coarser mesh of k-points may change the gradient by up to a quarter, or by 0.04 × 10²¹ V/m² where it is small."]}, "run_times": {"this_property": ["r²SCAN+rVV10 single point with electric field gradients, 2 runs (16 atoms): 37 s (240 k-points) and 56 s (540 k-points) on 16 vCPUs (Intel Xeon).", "r²SCAN+rVV10 single point (16 atoms, 240 k-points): 41 s on 16 vCPUs (Intel Xeon).", "Together these used 36 vCPU-minutes."]}}